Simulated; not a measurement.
{"formula": "Sr2MgSnO5", "space_group": "Cmc2_1", "property": "Raman spectrum", "method": {"name": "harmonic modes at Γ, from force constants, Born charges and Raman tensors by perturbation theory in r²SCAN, with Placzek's formula for a powder's areas at 532 nm and 300 K, off resonance", "program": "The DFT code, with our own scripts for the modes, their symmetries and their areas", "known_error": "In our tests on 40 insulators, half of 110 measured Raman lines were met within 1.4%, and nine in ten within 7%; the line of largest area was the one that is measured strongest in 8 of 10 crystals (whose spectra we took from memory), and no efficiency was set against a measured one."}, "notes": ["Strongest means of largest area. Widths aren't calculated, and a narrow line may stand taller.", "Only a few kinds of bond are examined in naming a mode's motion, so it may also stretch others.", "Polar modes are given at their transverse frequencies, with only the Raman area that is scattered within about 15 cm⁻¹ of those. Their longitudinal and oblique waves scatter at other frequencies, and are left out of the lines, the total and the shares.", "Stability away from Γ wasn't calculated.", "The values leave out spin–orbit coupling.", "The remaining notes are on the crystal's structure and ground state.", "The gap in r²SCAN is typically 20 to 30% too narrow, by our tests."], "caution": "Some of these results are doubtful; see the notes after them.", "structure": {"cell": {"a": 3.326, "b": 13.493, "c": 11.055}, "sites": [["Sr", "4a", 0, 0.0913, 0], ["Sr", "4a", 0, 0.1382, 0.3762], ["Mg", "4a", 0, 0.4681, 0.2242], ["Sn", "4a", 0, 0.2161, 0.6567], ["O", "4a", 0, 0.064, 0.6375], ["O", "4a", 0, 0.2747, 0.0297], ["O", "4a", 0, 0.3069, 0.2744], ["O", "4a", 0, 0.3667, 0.6795], ["O", "4a", 0, 0.4945, 0.8922]], "relaxed_in": "r²SCAN", "starting_structure": "a calculated one from the Alexandria database"}, "values": {"lines_allowed_by_symmetry": 51, "strongest_line_cm-1": 586, "strongest_line_percent_of_area": 33, "strongest_line_efficiency_1e-9_per_cm_per_sr": 110, "total_efficiency_1e-9_per_cm_per_sr": 320, "lines": [{"frequency_cm-1": 59, "symmetry": "A2", "area_percent_of_strongest": 2, "kinetic_energy_and_motion": "Sn 45%, Sr 33%, O 19%"}, {"frequency_cm-1": 61, "symmetry": "A1", "area_percent_of_strongest": 46, "kinetic_energy_and_motion": "Sr 64%, Mg 19%"}, {"frequency_cm-1": 79, "symmetry": "A2", "area_percent_of_strongest": "<1", "kinetic_energy_and_motion": "Sr 73%, Sn 17%"}, {"frequency_cm-1": 91, "symmetry": "A1", "area_percent_of_strongest": 2, "kinetic_energy_and_motion": "Sn 49%, O 24%, Sr 22%"}, {"frequency_cm-1": 94, "symmetry": "B1", "area_percent_of_strongest": "<1", "kinetic_energy_and_motion": "Sr 45%, Sn 43%"}, {"frequency_cm-1": 110, "symmetry": "B2", "area_percent_of_strongest": 3, "kinetic_energy_and_motion": "Sr 82%"}, {"frequency_cm-1": 114, "symmetry": "B1", "area_percent_of_strongest": "<1", "kinetic_energy_and_motion": "Sr 99%"}, {"frequency_cm-1": 117, "symmetry": "A1", "area_percent_of_strongest": 3, "kinetic_energy_and_motion": "Sr 86%"}, {"frequency_cm-1": 118, "symmetry": "A2", "area_percent_of_strongest": 4, "kinetic_energy_and_motion": "Sr 85%"}, {"frequency_cm-1": 120, "symmetry": "B2", "area_percent_of_strongest": "<1", "kinetic_energy_and_motion": "Sn 64%, Sr 24%"}, {"frequency_cm-1": 154, "symmetry": "B2", "area_percent_of_strongest": "<1", "kinetic_energy_and_motion": "Sr 76%, Mg 16%"}, {"frequency_cm-1": 174, "symmetry": "A1", "area_percent_of_strongest": "<1", "kinetic_energy_and_motion": "Sr 51%, Sn 28%, O 18%"}, {"frequency_cm-1": 177, "symmetry": "B2", "area_percent_of_strongest": "<1", "kinetic_energy_and_motion": "Sr 49%, Sn 25%, O 18%"}, {"frequency_cm-1": 184, "symmetry": "B2", "area_percent_of_strongest": "<1", "kinetic_energy_and_motion": "Mg 46%, Sr 28%"}, {"frequency_cm-1": 201, "symmetry": "A1", "area_percent_of_strongest": 2, "kinetic_energy_and_motion": "Sr 44%, Mg 43%"}, {"frequency_cm-1": 205, "symmetry": "B2", "area_percent_of_strongest": "<1", "kinetic_energy_and_motion": "Sr 62%, Mg 27%"}, {"frequency_cm-1": 220, "symmetry": "B1", "area_percent_of_strongest": "<1", "kinetic_energy_and_motion": "O 43%, Mg 32%, Sn 21%"}, {"frequency_cm-1": 221, "symmetry": "A2", "area_percent_of_strongest": "<1", "kinetic_energy_and_motion": "O 43%, Mg 37%, Sn 20%"}, {"frequency_cm-1": 225, "symmetry": "A1", "area_percent_of_strongest": "<1", "kinetic_energy_and_motion": "O 51%, Sr 22%, Mg 22%"}, {"frequency_cm-1": 249, "symmetry": "A1", "area_percent_of_strongest": 4, "kinetic_energy_and_motion": "Sr 51%, O 35%"}, {"frequency_cm-1": 255, "symmetry": "B2", "area_percent_of_strongest": "<1", "kinetic_energy_and_motion": "O 78%"}, {"frequency_cm-1": 260, "symmetry": "B1", "area_percent_of_strongest": "<1", "kinetic_energy_and_motion": "O 79%, Mg 20%"}, {"frequency_cm-1": 262, "symmetry": "A2", "area_percent_of_strongest": 6, "kinetic_energy_and_motion": "O 81%, Mg 18%"}, {"frequency_cm-1": 263, "symmetry": "A1", "area_percent_of_strongest": 3, "kinetic_energy_and_motion": "O 79%"}, {"frequency_cm-1": 290, "symmetry": "A2", "area_percent_of_strongest": 2, "kinetic_energy_and_motion": "O 99%; stretches Sn–O"}, {"frequency_cm-1": 301, "symmetry": "B2", "area_percent_of_strongest": 1, "kinetic_energy_and_motion": "O 66%, Mg 18%"}, {"frequency_cm-1": 302, "symmetry": "B1", "area_percent_of_strongest": 1, "kinetic_energy_and_motion": "O 99%; stretches Sn–O"}, {"frequency_cm-1": 331, "symmetry": "A1", "area_percent_of_strongest": 11, "kinetic_energy_and_motion": "O 81%"}, {"frequency_cm-1": 334, "symmetry": "B1", "area_percent_of_strongest": "<1", "kinetic_energy_and_motion": "O 92%"}, {"frequency_cm-1": 336, "symmetry": "A2", "area_percent_of_strongest": "<1", "kinetic_energy_and_motion": "O 93%"}, {"frequency_cm-1": 351, "symmetry": "B2", "area_percent_of_strongest": 7, "kinetic_energy_and_motion": "O 79%"}, {"frequency_cm-1": 368, "symmetry": "B2", "area_percent_of_strongest": 11, "kinetic_energy_and_motion": "O 87%"}, {"frequency_cm-1": 375, "symmetry": "A1", "area_percent_of_strongest": 1, "kinetic_energy_and_motion": "O 80%, Sn 19%; stretches Sn–O"}, {"frequency_cm-1": 377, "symmetry": "B1", "area_percent_of_strongest": 1, "kinetic_energy_and_motion": "O 88%; stretches Sn–O"}, {"frequency_cm-1": 379, "symmetry": "A2", "area_percent_of_strongest": "<1", "kinetic_energy_and_motion": "O 88%; stretches Sn–O"}, {"frequency_cm-1": 399, "symmetry": "A1", "area_percent_of_strongest": 11, "kinetic_energy_and_motion": "O 74%, Sn 22%"}, {"frequency_cm-1": 420, "symmetry": "B2", "area_percent_of_strongest": 2, "kinetic_energy_and_motion": "O 95%"}, {"frequency_cm-1": 441, "symmetry": "B2", "area_percent_of_strongest": 4, "kinetic_energy_and_motion": "O 88%"}, {"frequency_cm-1": 451, "symmetry": "A1", "area_percent_of_strongest": 15, "kinetic_energy_and_motion": "O 84%"}, {"frequency_cm-1": 478, "symmetry": "A1", "area_percent_of_strongest": 3, "kinetic_energy_and_motion": "O 94%"}, {"frequency_cm-1": 493, "symmetry": "A1", "area_percent_of_strongest": 9, "kinetic_energy_and_motion": "O 95%; stretches Sn–O"}, {"frequency_cm-1": 493, "symmetry": "B2", "area_percent_of_strongest": 2, "kinetic_energy_and_motion": "O 85%; stretches Sn–O"}, {"frequency_cm-1": 504, "symmetry": "A1", "area_percent_of_strongest": "<1", "kinetic_energy_and_motion": "O 85%; stretches Sn–O"}, {"frequency_cm-1": 508, "symmetry": "B2", "area_percent_of_strongest": "<1", "kinetic_energy_and_motion": "O 95%"}, {"frequency_cm-1": 529, "symmetry": "B2", "area_percent_of_strongest": "<1", "kinetic_energy_and_motion": "O 88%; stretches Sn–O"}, {"frequency_cm-1": 570, "symmetry": "A1", "area_percent_of_strongest": 14, "kinetic_energy_and_motion": "O 72%, Mg 27%; stretches Mg–O"}, {"frequency_cm-1": 576, "symmetry": "B1", "area_percent_of_strongest": 9, "kinetic_energy_and_motion": "O 67%, Mg 33%; stretches Mg–O"}, {"frequency_cm-1": 576, "symmetry": "A2", "area_percent_of_strongest": "<1", "kinetic_energy_and_motion": "O 67%, Mg 33%; stretches Mg–O"}, {"frequency_cm-1": 586, "symmetry": "A1", "area_percent_of_strongest": 100, "kinetic_energy_and_motion": "O 86%; stretches Sn–O"}, {"frequency_cm-1": 587, "symmetry": "B2", "area_percent_of_strongest": 17, "kinetic_energy_and_motion": "O 96%; stretches Sn–O"}, {"frequency_cm-1": 635, "symmetry": "B2", "area_percent_of_strongest": "<1", "kinetic_energy_and_motion": "O 59%, Mg 40%; stretches Mg–O"}], "optical_modes_by_where_symmetry_allows_them": {"Raman": "9A2", "Raman and infrared": "17A1 + 8B1 + 17B2"}, "mean_electronic_permittivity": 3.62}, "ground_state": {"method": "r²SCAN", "program": "dft", "energy_above_hull_meV_per_atom": 108, "magnetic_order": "none"}, "notes_on_the_results": {"notes": ["In the vibration at 586 cm⁻¹, with the largest move of an atom taken as 0.1 Å, the first-order changes of length include −0.06 to +0.08 Å for Mg–O (1.93 to 2.28 Å long, and changing most at 1.93), +0.03 to +0.10 Å for Sn–O (2.05 to 2.18 Å long, and changing most at 2.06) and −0.08 to 0.00 Å for Sr–O (2.43 to 2.74 Å long, and changing most at 2.59).", "For the three strongest lines, the sites with at least 15% of the kinetic energy are: O1 (40%) and O4 (26%) in the A1 line at 586 cm⁻¹; Sr1 (53%) and Mg (19%) in the A1 line at 61 cm⁻¹; O1 (41%) and O4 (39%) in the B2 line at 587 cm⁻¹. An element's sites are numbered in the structure's order.", "With a least direct gap of only 2.96 eV in r²SCAN, the Raman strengths are rough, and in our test a gap of 1.2 eV gave ZnO the wrong strongest line. They grow fast as a gap narrows, so any error in the gap shows in them, and a laser of 2.33 eV that is near the real gap, or above it, gives other strengths, by resonance."]}, "run_times": {"this_property": ["r²SCAN DFPT Γ-point phonons, permittivity and Born charges with their ground state (18 atoms, 80 k-points, further k-points of its own for the field's response): 90 s on 16 vCPUs (Intel Xeon).", "r²SCAN DFPT Raman tensors and χ⁽²⁾ with their ground state (18 atoms, 98 k-points, further k-points of its own for the field's response): 2.4 min on 16 vCPUs (Intel Xeon).", "Together these used 63 vCPU-minutes."]}}